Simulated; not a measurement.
{"material": "amorphous C₅₆B₄₄ at 2.501 g/cm³", "nominal_atomic_percent": {"B": 44.0, "C": 56.0}, "how_its_cells_were_made": "Learned potentials (NEPs) cooled 6 melts of about 100 atoms (starting temperature 3600 to 3900 K) at 7.8 to 34 K/ps, at the stated density. Of several coolings of each, the amorphous one of lowest energy was annealed by the learned potential PET-MAD. The amorphous ones were 6 from NEP89. VASP, in r²SCAN+rVV10 without spin, then relaxed each glass's atoms at 0 K. Springs hindered gas molecules from forming while it was hot. The density is an input. So fast a quench leaves far more dangling bonds than a real film has, and the composition may really crystallise or unmix.", "cells": 6, "density": {"method": "It's an input.", "g_per_cm3": 2.5}, "pressure": {"method": "The static pressure at that density, in r²SCAN+rVV10 by our DFT code.", "known_error": "It was within 1.5 GPa of VASP's in 19 films. It depends on the quench, and isn't a prediction of a deposited film's stress.", "gpa": 1.6}, "thermal_conductivity": {"method": "Calculated by the harmonic theory of Allen and Feldman, in r²SCAN+rVV10 without spin, by our plane-wave PAW DFT code. That relaxed each cell's atoms again at its volume, to 0.003 eV/Å, and found its force constants by perturbation theory, at 500 eV and the k-point (¼, ¼, ¼). They were interpolated to 4×4×4 wavevectors, with the long-ranged forces of the Born charges. Those forces are left out in cells 1, 3, 4, 5 and 6, where the filled and empty levels at that k-point, which may be a defect's, lie within 0.5 eV, and the levels there are smeared by 0.05 eV. A mode's diffusivity sums its couplings to the others by the heat flux, and we gave that sum's delta function a Gaussian's standard deviation of 2.4 meV, which is four spacings of the lower half of the modes. The modes have Bose–Einstein statistics, and the structure is frozen at every temperature. Anharmonicity, the long free paths of sound waves, any electrons' heat and a film's interfaces are left out.", "known_error": "It failed its check, and can read far too low. For 17 films of silicon nitride, silicon and carbon at room temperature, it gave a median 0.7 of the measured value, and 0.4 to 1.0 for eight in ten. It told them apart no better than one constant does. Hydrogenated silicon came out at a third of the measured value, and a bulk diamond-like carbon at under a tenth. Three carbon films read 0.8 to 1.5 at room temperature, and 0.4 to 0.9 at 100 K.", "numerical_tests": "In tests on ten networks' cells, more k-points moved the value at 300 K by 1% or less, and the Born charges' forces by up to 3%. Twice the atoms raised silicon's by 11%. VASP's force constants, with our own sum, agreed within about 1% in one cell.", "cautions": ["Some of these results are doubtful; see the notes after them."], "at_300_k_w_per_m_k": 1.85, "its_standard_error_over_the_cells": 0.01, "by_cell_at_300_k_w_per_m_k": {"1": 1.86, "2": 1.81, "3": 1.84, "4": 1.87, "5": 1.87, "6": 1.87}, "thermal_diffusivity_at_300_k_mm2_per_s": 0.801, "by_temperature_w_per_m_k": {"100 K": 0.463, "150 K": 0.859, "200 K": 1.25, "250 K": 1.58, "300 K": 1.85, "400 K": 2.25, "500 K": 2.49, "600 K": 2.65}, "notes_on_the_results": {"cautions": ["In cell 4, some interpolated modes away from Γ are imaginary, and are left out.", "In cell 3, halving or doubling the Gaussian changes the value at 300 K by 12%.", "In every cell, halving or doubling the Gaussian changes the value at 100 K by 26 to 36%."]}}, "minimum_thermal_conductivity": {"method": "Cahill and Pohl's formula, for comparison, with the speeds of sound from Voigt's averages of VASP's r²SCAN+rVV10 elastic constants. For those a learned potential proposed how the ions follow a strain.", "known_error": "For 17 films, the value at 300 K was a median 0.75 of the measured one, and 0.55 to 1.5 for eight in ten. It told them apart no better than one constant does.", "longitudinal_and_transverse_speeds_km_per_s": [12.7, 7.43], "at_300_k_w_per_m_k": 1.9, "at_high_temperature_w_per_m_k": 4.0}, "thermodynamics": {"method": "Our harmonic sums over the same r²SCAN+rVV10 modes of our DFT code, at constant volume.", "known_error": "They weren't checked against measurements. They leave out anharmonicity, expansion, the glass transition and the configurational entropy.", "heat_capacity_j_per_g_k": {"100 K": 0.134, "150 K": 0.316, "200 K": 0.524, "250 K": 0.732, "300 K": 0.925, "400 K": 1.24, "500 K": 1.47, "600 K": 1.63}, "vibrational_entropy_at_300_k_j_per_k_and_mole_of_atoms": 6.3, "zero_point_energy_mev_per_atom": 140.0}, "vibrations": {"method": "Our sums over the same harmonic r²SCAN+rVV10 modes and Allen–Feldman diffusivities of our DFT code, with the cells pooled. A participation ratio is 1 where all atoms share a mode's energy equally.", "known_error": "They weren't checked against measurements. In four cells of various glasses, VASP's wavenumbers agreed within about 5 cm⁻¹ (root mean square). So small a cell describes the lowest band poorly, and overstates a localised mode's participation ratio.", "columns": ["per cent of the modes", "their mean diffusivity in mm²/s", "per cent of the conductivity at 300 K", "their mean participation ratio at Γ", "per cent of the infrared intensity at Γ, by the Born charges of cell 2"], "by_wavenumber_per_cm": {"0 to 100": [0.3, 5.063, 4.0, 0.16, 0.0], "100 to 200": [2.4, 1.922, 12.7, 0.4, 1.4], "200 to 300": [5.4, 1.066, 15.0, 0.47, 2.1], "300 to 400": [8.0, 0.881, 16.4, 0.49, 2.9], "400 to 500": [9.7, 0.793, 15.5, 0.49, 3.1], "500 to 600": [10.9, 0.741, 13.7, 0.49, 5.8], "600 to 700": [11.0, 0.672, 10.2, 0.51, 6.1], "700 to 800": [9.2, 0.567, 5.8, 0.48, 7.1], "800 to 900": [7.8, 0.473, 3.2, 0.41, 6.8], "900 to 1000": [8.1, 0.365, 2.0, 0.37, 8.1], "1000 to 1100": [8.4, 0.23, 1.0, 0.34, 9.0], "1100 to 1200": [8.2, 0.133, 0.4, 0.26, 16.7], "1200 to 1300": [5.8, 0.077, 0.1, 0.17, 14.1], "1300 to 1400": [3.3, 0.032, 0.0, 0.08, 11.9], "1400 to 1500": [1.3, 0.007, 0.0, 0.04, 4.9], "1500 to 1600": [0.3, 0.003, 0.0, 0.03, 0.0]}}, "run_times": ["r²SCAN+rVV10 relaxation, perturbation theory and Allen–Feldman sums in our DFT code, 5 runs (100 atoms): 277 to 302 s each on 16 vCPUs (AMD EPYC).", "r²SCAN+rVV10 relaxation, perturbation theory with a field and Allen–Feldman sums in our DFT code (100 atoms): 363 s on 16 vCPUs (AMD EPYC)."]}